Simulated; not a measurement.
{"material": "GaN/In₀.₁₂₅Al₀.₅₆₂₅Ga₀.₃₁₂₅N on GaN(0001)", "family": "junctions of wurtzite nitrides and oxides", "design": {"substrate": "GaN", "face": "0001", "first": "GaN", "second": "In0.125Al0.5625Ga0.3125N"}, "junction": "GaN/In₀.₁₂₅Al₀.₅₆₂₅Ga₀.₃₁₂₅N on GaN(0001)", "substrate": "GaN", "face": "0001", "method": "VASP. Each layer is strained to the substrate's lattice and relaxed in r²SCAN+rVV10. Its band edges are HSE06's, plus the shift that spin–orbit coupling gives the valence edge in r²SCAN. A superlattice of the two, relaxed in r²SCAN, lines them up. An alloy's conduction edge is the centre of its lowest unfolded valley.", "check_against_measurements": {"summary": "Against ten measured wurtzite junctions, all with GaN or ZnO as one side, changes in the barrier for holes were worse than predicting none. That comes from ScAlN on GaN, which missed a second-hand value (Jin et al., 2020, as quoted by Lonergan et al., 2026) by 0.79 eV. Our DFT code gives the same barrier within 0.01, and the cause is unchecked. Scandium was left out of these rules after that was seen. The other nine missed by 0.07 on average, where their measured barriers average only 0.11 and none is over 0.25, so they miss the bar too. Of four barriers for electrons, two came out at about half the measured value, and one at over twice it. Larger barriers are unchecked, and the gaps weren't scored.", "properties": {"barrier for electrons": {"bar": "missed, with only four measured junctions against the six needed, which were 0.18 eV off on barriers that average 0.33", "least_change_taken_as_resolved": "0.35 eV"}, "barrier for holes": {"bar": "missed, with an error in a change of 0.25 eV, or 0.09 without one junction with scandium, where predicting no change has 0.17 and the bar is half of that", "least_change_taken_as_resolved": "0.35 eV"}}, "failed": {"barrier for holes, counting one junction with scandium, which was then left out of the family": "an error in a change of 0.25 eV, against a bar of 0.09 and 0.17 for predicting no change"}}, "limits": "The atoms are at rest and the interfaces abrupt. Each layer is taken as coherent and uniform, whether or not it could be grown so. This method's gaps are mostly too small, by up to about 0.3 eV in cubic III–V compounds, 0.5 in cubic II–VI ones and 0.9 in ZnO, so it can close a narrow gap that is really open. On this polar face the layers' polarisation gives them fields. The barriers are the steps at the interfaces, without those. An alloy's small cell can split its top valence bands without any strain, which lifts its valence edge. The small cell also mixes the valleys, so the conduction edge can lie 0.3 eV above the cell's lowest level, and is then uncertain by about 0.1. The line-up is the mean over two cuts of the alloy's cell, of which the first is shown.", "definition": "A barrier is the step in energy that a carrier meets in passing from the first layer into the second, as the mean of the superlattice's two interfaces. For electrons it is the second layer's conduction edge less the first's, and for holes the first layer's valence edge less the second's.", "barriers_eV": {"HSE06": {"electrons": 0.235, "holes": 0.326}, "HSE06 with spin–orbit coupling": {"electrons": 0.235, "holes": 0.32}}, "alignment_as_calculated": "of type I, with both carriers in the first layer, though its smaller barrier is near enough to zero for the method's error to change the type", "fields_along_0001_in_the_superlattices_layers_MV_per_cm": [-1.3, 1.6], "first_layer": {"material": "GaN", "cell": "four atoms", "unstrained_a_by_Vegards_law_A": 3.182, "mean_strain_in_plane_percent": 0.0, "strain_along_growth_axis_percent": -0.0, "mean_tensile_stress_in_plane_GPa": 0.0, "mean_bond_lengths_A": {"Ga–N": 1.947}, "band_gap_eV": {"HSE06": 3.224, "HSE06 with spin–orbit coupling": 3.223}, "HSE06_valleys_above_conduction_edge_eV": {"Γ": [-0.0], "U": [2.18, 2.18, 2.18], "K": [3.11], "M": [3.15, 3.15, 3.15]}, "r2SCAN_splitting_of_top_two_valence_bands_eV": 0.004, "structure_before_relaxing": {"cell_A": [[3.182, 0.0, 0.0], [-1.591, 2.756, 0.0], [0.0, 0.0, 5.181]], "symbols": ["Ga", "N", "Ga", "N"], "positions_A": [[0.0, 1.837, 1.295], [0.0, 1.837, 3.238], [1.591, 0.919, 3.886], [1.591, 0.919, 0.648]]}, "structure_after_relaxing": {"cell_A": [[3.182, 0.0, 0.0], [-1.591, 2.756, 0.0], [0.0, 0.0, 5.181]], "symbols": ["Ga", "N", "Ga", "N"], "positions_A": [[0.0, 1.837, 1.291], [0.0, 1.837, 3.243], [1.591, 0.919, 3.881], [1.591, 0.919, 0.652]]}}, "second_layer": {"material": "In0.125Al0.5625Ga0.3125N", "cell": "one special quasirandom structure of 32 atoms", "unstrained_a_by_Vegards_law_A": 3.182, "mean_strain_in_plane_percent": 0.0, "strain_along_growth_axis_percent": 0.22, "mean_tensile_stress_in_plane_GPa": 0.3, "mean_bond_lengths_A": {"Al–N": 1.904, "Ga–N": 1.956, "In–N": 2.098}, "band_gap_eV": {"HSE06": 3.785, "HSE06 with spin–orbit coupling": 3.778}, "HSE06_valleys_above_conduction_edge_eV": {"Γ": [0.0], "U": [1.83, 1.78, 1.78], "K": [2.33], "M": [2.65, 2.63, 2.63]}, "r2SCAN_splitting_of_top_two_valence_bands_by_strain_and_the_cells_low_symmetry_eV": 0.016, "structure_before_relaxing": {"cell_A": [[6.364, 0.0, 0.0], [-3.182, 5.511, 0.0], [0.0, 0.0, 10.258]], "symbols": ["Al", "N", "In", "N", "Al", "N", "Ga", "N", "Al", "N", "Ga", "N", "Al", "N", "Al", "N", "Al", "N", "Al", "N", "In", "N", "Ga", "N", "Al", "N", "Al", "N", "Ga", "N", "Ga", "N"], "positions_A": [[0.0, 1.837, 1.282], [0.0, 1.837, 3.206], [1.591, 0.919, 3.847], [1.591, 0.919, 0.641], [0.0, 1.837, 6.411], [0.0, 1.837, 8.335], [1.591, 0.919, 8.976], [1.591, 0.919, 5.77], [-1.591, 4.593, 1.282], [-1.591, 4.593, 3.206], [0.0, 3.674, 3.847], [0.0, 3.674, 0.641], [-1.591, 4.593, 6.411], [-1.591, 4.593, 8.335], [0.0, 3.674, 8.976], [0.0, 3.674, 5.77], [3.182, 1.837, 1.282], [3.182, 1.837, 3.206], [4.773, 0.919, 3.847], [4.773, 0.919, 0.641], [3.182, 1.837, 6.411], [3.182, 1.837, 8.335], [4.773, 0.919, 8.976], [4.773, 0.919, 5.77], [1.591, 4.593, 1.282], [1.591, 4.593, 3.206], [3.182, 3.674, 3.847], [3.182, 3.674, 0.641], [1.591, 4.593, 6.411], [1.591, 4.593, 8.335], [3.182, 3.674, 8.976], [3.182, 3.674, 5.77]]}, "structure_after_relaxing": {"cell_A": [[6.364, 0.0, 0.0], [-3.182, 5.511, 0.0], [0.0, 0.0, 10.281]], "symbols": ["Al", "N", "In", "N", "Al", "N", "Ga", "N", "Al", "N", "Ga", "N", "Al", "N", "Al", "N", "Al", "N", "Al", "N", "In", "N", "Ga", "N", "Al", "N", "Al", "N", "Ga", "N", "Ga", "N"], "positions_A": [[-0.016, 1.857, 1.245], [-0.123, 1.888, 3.109], [1.574, 0.909, 3.827], [1.582, 0.913, 0.736], [-0.014, 1.833, 6.445], [-0.021, 1.874, 8.361], [1.561, 0.901, 9.037], [1.471, 0.849, 5.945], [-1.582, 4.569, 1.245], [-1.608, 4.461, 3.109], [-0.011, 3.668, 3.834], [0.009, 3.679, 0.617], [-1.601, 4.583, 6.445], [-1.569, 4.557, 8.361], [-0.004, 3.672, 8.989], [-0.037, 3.653, 5.823], [3.198, 1.846, 1.262], [3.302, 1.906, 3.164], [4.791, 0.925, 3.774], [4.78, 0.902, 0.718], [3.22, 1.859, 6.448], [3.179, 1.836, 8.558], [4.786, 0.898, 9.052], [4.915, 0.893, 5.673], [1.581, 4.587, 1.283], [1.613, 4.605, 3.192], [3.196, 3.686, 3.774], [3.171, 3.688, 0.718], [1.609, 4.603, 6.377], [1.557, 4.573, 8.361], [3.171, 3.696, 9.052], [3.231, 3.81, 5.673]]}}, "superlattice_before_relaxing": {"cell_A": [[6.364, 0.0, 0.0], [-3.182, 5.511, 0.0], [0.0, 0.0, 30.964]], "symbols": ["Ga", "N", "Ga", "N", "Ga", "N", "Ga", "N", "Ga", "N", "Ga", "N", "Ga", "N", "Ga", "N", "Ga", "N", "Ga", "N", "Ga", "N", "Ga", "N", "Ga", "N", "Ga", "N", "Ga", "N", "Ga", "N", "Ga", "N", "Ga", "N", "Ga", "N", "Ga", "N", "Ga", "N", "Ga", "N", "Ga", "N", "Ga", "N", "Al", "N", "In", "N", "Al", "N", "Ga", "N", "Al", "N", "Ga", "N", "Al", "N", "Al", "N", "Al", "N", "Al", "N", "In", "N", "Ga", "N", "Al", "N", "Al", "N", "Ga", "N", "Ga", "N", "Al", "N", "In", "N", "Al", "N", "Ga", "N", "Al", "N", "Al", "N", "Al", "N", "Al", "N"], "positions_A": [[0.0, 1.837, 1.291], [-0.0, 1.837, 3.243], [1.591, 0.919, 3.881], [1.591, 0.919, 0.652], [0.0, 1.837, 6.471], [-0.0, 1.837, 8.423], [1.591, 0.919, 9.062], [1.591, 0.919, 5.833], [0.0, 1.837, 11.652], [-0.0, 1.837, 13.604], [1.591, 0.919, 14.243], [1.591, 0.919, 11.014], [-1.591, 4.593, 1.291], [-1.591, 4.593, 3.243], [-0.0, 3.674, 3.881], [0.0, 3.674, 0.652], [-1.591, 4.593, 6.471], [-1.591, 4.593, 8.423], [-0.0, 3.674, 9.062], [0.0, 3.674, 5.833], [-1.591, 4.593, 11.652], [-1.591, 4.593, 13.604], [-0.0, 3.674, 14.243], [0.0, 3.674, 11.014], [3.182, 1.837, 1.291], [3.182, 1.837, 3.243], [4.773, 0.919, 3.881], [4.773, 0.919, 0.652], [3.182, 1.837, 6.471], [3.182, 1.837, 8.423], [4.773, 0.919, 9.062], [4.773, 0.919, 5.833], [3.182, 1.837, 11.652], [3.182, 1.837, 13.604], [4.773, 0.919, 14.243], [4.773, 0.919, 11.014], [1.591, 4.593, 1.291], [1.591, 4.593, 3.243], [3.182, 3.674, 3.881], [3.182, 3.674, 0.652], [1.591, 4.593, 6.471], [1.591, 4.593, 8.423], [3.182, 3.674, 9.062], [3.182, 3.674, 5.833], [1.591, 4.593, 11.652], [1.591, 4.593, 13.604], [3.182, 3.674, 14.243], [3.182, 3.674, 11.014], [-0.016, 1.857, 16.788], [-0.123, 1.888, 18.652], [1.574, 0.909, 19.37], [1.582, 0.913, 16.279], [-0.014, 1.833, 21.988], [-0.021, 1.874, 23.904], [1.561, 0.901, 24.58], [1.471, 0.849, 21.487], [-1.582, 4.569, 16.788], [-1.608, 4.461, 18.652], [-0.011, 3.668, 19.377], [0.009, 3.679, 16.16], [-1.601, 4.583, 21.988], [-1.569, 4.557, 23.904], [-0.004, 3.672, 24.531], [-0.037, 3.653, 21.366], [3.198, 1.846, 16.805], [3.302, 1.906, 18.707], [4.791, 0.925, 19.317], [4.78, 0.902, 16.26], [3.22, 1.859, 21.99], [3.179, 1.836, 24.1], [4.786, 0.898, 24.595], [4.915, 0.893, 21.216], [1.581, 4.587, 16.826], [1.613, 4.605, 18.735], [3.196, 3.686, 19.317], [3.171, 3.688, 16.26], [1.609, 4.603, 21.92], [1.557, 4.573, 23.904], [3.171, 3.696, 24.595], [3.231, 3.81, 21.216], [-0.016, 1.857, 27.068], [-0.123, 1.888, 28.932], [1.574, 0.909, 29.651], [1.582, 0.913, 26.56], [-1.582, 4.569, 27.068], [-1.608, 4.461, 28.932], [-0.011, 3.668, 29.657], [0.009, 3.679, 26.441], [3.198, 1.846, 27.086], [3.302, 1.906, 28.988], [4.791, 0.925, 29.598], [4.78, 0.902, 26.541], [1.581, 4.587, 27.107], [1.613, 4.605, 29.016], [3.196, 3.686, 29.598], [3.171, 3.688, 26.541]]}, "superlattice_after_relaxing": {"cell_A": [[6.364, 0.0, 0.0], [-3.182, 5.511, 0.0], [0.0, 0.0, 30.964]], "symbols": ["Ga", "N", "Ga", "N", "Ga", "N", "Ga", "N", "Ga", "N", "Ga", "N", "Ga", "N", "Ga", "N", "Ga", "N", "Ga", "N", "Ga", "N", "Ga", "N", "Ga", "N", "Ga", "N", "Ga", "N", "Ga", "N", "Ga", "N", "Ga", "N", "Ga", "N", "Ga", "N", "Ga", "N", "Ga", "N", "Ga", "N", "Ga", "N", "Al", "N", "In", "N", "Al", "N", "Ga", "N", "Al", "N", "Ga", "N", "Al", "N", "Al", "N", "Al", "N", "Al", "N", "In", "N", "Ga", "N", "Al", "N", "Al", "N", "Ga", "N", "Ga", "N", "Al", "N", "In", "N", "Al", "N", "Ga", "N", "Al", "N", "Al", "N", "Al", "N", "Al", "N"], "positions_A": [[-0.029, 1.837, 1.295], [-0.015, 1.839, 3.248], [1.59, 0.917, 3.857], [1.585, 0.914, 0.788], [0.003, 1.837, 6.47], [0.005, 1.839, 8.431], [1.595, 0.921, 9.073], [1.593, 0.919, 5.824], [0.007, 1.839, 11.673], [0.009, 1.839, 13.632], [1.602, 0.925, 14.285], [1.597, 0.922, 11.031], [-1.605, 4.567, 1.295], [-1.597, 4.579, 3.248], [0.002, 3.675, 3.876], [-0.008, 3.669, 0.631], [-1.589, 4.595, 6.47], [-1.587, 4.595, 8.431], [0.002, 3.675, 9.075], [0.004, 3.677, 5.835], [-1.586, 4.598, 11.673], [-1.585, 4.6, 13.632], [0.012, 3.682, 14.257], [0.004, 3.676, 11.034], [3.2, 1.847, 1.284], [3.192, 1.843, 3.241], [4.77, 0.912, 3.883], [4.767, 0.919, 0.561], [3.181, 1.836, 6.474], [3.185, 1.839, 8.433], [4.778, 0.923, 9.074], [4.773, 0.915, 5.839], [3.187, 1.84, 11.67], [3.187, 1.84, 13.627], [4.777, 0.918, 14.263], [4.779, 0.924, 11.032], [1.594, 4.594, 1.24], [1.592, 4.593, 3.212], [3.175, 3.674, 3.883], [3.18, 3.669, 0.561], [1.591, 4.593, 6.485], [1.594, 4.595, 8.441], [3.188, 3.676, 9.074], [3.179, 3.676, 5.839], [1.598, 4.596, 11.663], [1.599, 4.598, 13.615], [3.184, 3.678, 14.263], [3.19, 3.677, 11.032], [-0.011, 1.854, 16.778], [-0.119, 1.881, 18.642], [1.579, 0.912, 19.375], [1.603, 0.926, 16.263], [-0.017, 1.834, 21.983], [-0.026, 1.874, 23.897], [1.555, 0.898, 24.573], [1.468, 0.848, 21.487], [-1.582, 4.576, 16.778], [-1.613, 4.468, 18.642], [-0.01, 3.669, 19.355], [0.015, 3.683, 16.215], [-1.602, 4.58, 21.983], [-1.573, 4.552, 23.897], [-0.01, 3.669, 24.534], [-0.039, 3.652, 21.351], [3.208, 1.853, 16.809], [3.307, 1.91, 18.705], [4.795, 0.925, 19.315], [4.776, 0.915, 16.223], [3.217, 1.858, 21.988], [3.175, 1.833, 24.096], [4.782, 0.894, 24.589], [4.912, 0.892, 21.212], [1.595, 4.596, 16.808], [1.622, 4.611, 18.72], [3.198, 3.69, 19.315], [3.18, 3.679, 16.223], [1.604, 4.601, 21.917], [1.549, 4.569, 23.899], [3.165, 3.695, 24.589], [3.228, 3.808, 21.212], [-0.025, 1.848, 27.072], [-0.133, 1.874, 28.939], [1.588, 0.917, 29.636], [1.574, 0.909, 26.553], [-1.594, 4.566, 27.072], [-1.626, 4.458, 28.939], [-0.013, 3.666, 29.631], [0.002, 3.675, 26.446], [3.193, 1.843, 27.067], [3.301, 1.905, 28.952], [4.764, 0.929, 29.606], [4.775, 0.897, 26.53], [1.58, 4.586, 27.108], [1.617, 4.607, 29.017], [3.187, 3.661, 29.606], [3.165, 3.687, 26.53]]}, "run_times": ["r²SCAN+rVV10 relaxation of a strained layer in VASP, 2 runs (4 to 32 atoms): 84 to 1,308 s each on 16 vCPUs (Intel Xeon).", "r²SCAN and HSE06 levels of a strained layer in VASP, 2 runs (4 to 32 atoms): 319 to 1,293 s each on 16 vCPUs (AMD EPYC, Intel Xeon).", "r²SCAN levels of a strained layer, without and with spin–orbit coupling, in VASP, 2 runs (4 to 32 atoms): 88 to 773 s each on 16 vCPUs (AMD EPYC, Intel Xeon).", "r²SCAN relaxation of the superlattice in VASP, 2 runs (96 atoms): 1,414 to 2,155 s each on 60 vCPUs (AMD EPYC, Intel Xeon)."]}